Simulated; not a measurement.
{"formula": "CsTl2VCl6", "space_group": "R-3", "property": "magnetic ground state among collinear orders", "method": {"name": "r²SCAN+U+rVV10 (U = 1 eV on V)", "program": "dft", "known_error": "On oxides and halides with a U in our tests, it told rightly whether a magnet has a net moment or is an antiferromagnet in 158 of 184, missed measured ordered moments by 0.3 μB on average, and gave an order to 10 of 11 that really have none. Its competing phases and elements may have used any of our builds. Put on one zero, their energies agreed within 0.13 meV per atom in nine of ten, but about one magnetic run in fifty ended in another state."}, "notes": ["The moments are spins alone, and a site's is that within a sphere whose radius is about 0.4 of its atom's shortest bond.", "The values with spin–orbit coupling rest on a further run, with no atom moved and the spins started along c. All the others leave it out.", "In our tests on five chlorides and bromides, the gap in r²SCAN with a U was up to 1.5 eV too narrow."], "caution": "Some of these results are doubtful; see the notes after them.", "structure": {"cell": {"a": 8.114, "c": 16.381}, "sites": [["Cs", "3a", 0, 0, 0], ["Tl", "6c", 0, 0, 0.2661], ["V", "3b", 0, 0, 0.5], ["Cl", "18f", 0.0179, 0.2492, 0.5844]], "relaxed_in": "r²SCAN+U+rVV10 (U = 1 eV on V)", "starting_structure": "a calculated one from the Alexandria database"}, "values": {"magnetic_order": "ferromagnetic", "kind_of_order_is_decided_in_this_method": false, "net_moment_μB_per_formula_unit": 2.0, "magnetisation_T": 0.075, "site_moments_μB": {"V": 1.76}, "with_spin_orbit": {"sizes_of_spin_moments_μB": {"V": 1.76}, "net_spin_moment_μB_per_formula_unit": 2.0}, "without_it_on_the_same_k_points": {"sizes_of_spin_moments_μB": {"V": 1.76}, "net_spin_moment_μB_per_formula_unit": 2.0}, "list_of_orders": [{"order": "spins opposed in 1/3 of the V–V pairs at 7.19 Å", "energy_meV_per_magnetic_atom": -0.1}, {"order": "spins opposed in 2/3 of the V–V pairs at 7.19 Å", "energy_meV_per_magnetic_atom": -0.1}, {"order": "parallel spins", "energy_meV_per_magnetic_atom": 0}, {"order": "spins opposed in all of the V–V pairs at 7.19 Å", "energy_meV_per_magnetic_atom": 0.1}]}, "ground_state": {"method": "r²SCAN+U+rVV10", "program": "dft", "energy_above_hull_meV_per_atom": 59}, "notes_on_the_results": {"notes": ["By their coarse meshes of k-points, the list's energies can be several meV off.", "The crystal's relaxation moved far from the starting structure.", "The crystal's relaxation began in space group R3 with 10 atoms in the primitive cell, and ended within 0.03 Å of the higher symmetry of space group R-3.", "The magnetic order is undecided, since the lowest states are too close to rank with confidence. One of them has opposed spins and no net moment, and the values are for another. The spins lie 7.2 Å or more apart and hardly couple, so they would be paramagnetic at all but the lowest temperatures.", "No state is clearly lower than this one, of those found from nine collinear starts. The list's distances and energies, per V, are from rougher runs with fewer k-points, on the structure relaxed from parallel spins. With the two compared states relaxed and with the full k-points, the best other state lies 0.1 meV per V lower. That is so slight that parallel spins are shown by convention. The gap depends on the order: in r²SCAN+U+rVV10 and on the same k-points, another state, with opposed spins and no net moment, has a gap that is 0.06 eV wider. In the rougher runs, an opposed order at +0.1 meV per V has a gap in r²SCAN+U+rVV10 that is 0.12 eV wider than parallel spins'. The list leaves out the state without moments, which lies at +1933.", "The electrons with a U may settle in several states, and this is the lowest that a search found in this cell."]}}